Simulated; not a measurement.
{"material": "amorphous Sc₀.₈La₀.₂O₁.₀₉N₀.₂₇ on GaN", "family": "amorphous insulators on GaN and silicon carbide", "design": {"channel": "GaN", "host": "Sc", "guest": "La", "share": 0.2, "nitrogen": 0.2}, "what": "one cell of amorphous Sc₀.₈La₀.₂O₁.₀₉N₀.₂₇", "formula": "La9Sc35N12O48", "method": "Quenched from the melt with the learned potential PET-MAD, which also gave the vibrations, and relaxed with its cell in r²SCAN (our DFT code). The gap with vibrations is from one snapshot, so its difference from the gap at rest is noisy. A gap is at Γ. It passes over one filled level for every 20 anions, and up to as many empty ones that are spread over fewer than ten atoms. The optical permittivity is from r²SCAN in VASP.", "check_against_measurements": {"summary": "Barriers for holes were compared with 18 photoemission values from three groups, mostly of simple oxides on GaN. A change of insulator within one group's values was 0.63 eV off, against 1.03 eV for predicting no change, but among the metal oxides alone it was hardly better than predicting no change. Barriers for electrons failed the same check (1.6 eV off, no better than no change), and oxynitrides, the interface's own dipole and the other properties are unchecked.", "properties": {"barrier for holes": {"bar": "missed, with an error in a change of 0.63 eV, where 0.5 was allowed and predicting no change gives 1.03", "least_change_taken_as_resolved": "0.65 eV"}}, "failed": {"barrier for electrons": "an error in a change of 1.63 eV, against a bar of 0.50 and 1.60 for predicting no change"}}, "known_limit": "Against 12 measured cases on GaN and SiC, ten of this method's conduction edges were within about 0.8 eV, as often high as low. MgO's was about 3 eV too low, and that of an oxide of Al and Ti 1.5 eV too high. So a change in the barrier for electrons between insulators was no better than predicting none.", "caveats": ["By our own rule, a cell is partly crystallised if its cations' strongest Bragg peak is over half a perfect crystal's. Glassy ones have 0.15 to 0.4 of it, and some lie between.", "The hybrid's gaps of these glasses can miss those of real films by about 2 eV either way. Silica's is 9.9 eV against a measured 8.9 (Afanas'ev and Stesmans, 2000), and MgO's barriers on GaN are 2.3 eV for holes and 0.1 for electrons, against a measured 1.2 and 2.8 (Supardan and colleagues, 2019)."], "quench_ps": 14.1, "partly_crystallised": false, "gap_ev": {"r2scan": 3.218, "hse06": 4.083, "dielectric_dependent_pbe0": 4.502, "dielectric_dependent_pbe0_with_vibrations": 4.179}, "cations": {"La": {"anions_around": 7.0, "median_bond_angstrom": 2.54}, "Sc": {"anions_around": 5.6, "median_bond_angstrom": 2.121}}, "largest_force_left_ev_angstrom": 0.037, "structure_from_learned_potential": {"lattice_angstrom": [[11.299, 0.0, 0.0], [0.0, 11.299, 0.0], [0.0, 0.0, 11.299]], "sites_fractional": [["La", 0.9718, 0.7178, 0.6963], ["La", 0.7553, 0.3461, 0.7427], ["O", 0.3439, 0.3354, 0.498], ["Sc", 0.5242, 0.8714, 0.7772], ["O", 0.8553, 0.9001, 0.654], ["O", 0.1632, 0.2019, 0.9316], ["N", 0.0881, 0.6135, 0.8685], ["Sc", 0.0018, 0.2573, 0.9758], ["O", 0.6745, 0.785, 0.8261], ["Sc", 0.5411, 0.9378, 0.0694], ["La", 0.2402, 0.4804, 0.0926], ["O", 0.583, 0.994, 0.9071], ["Sc", 0.2347, 0.9043, 0.5856], ["Sc", 0.4046, 0.6845, 0.5932], ["La", 0.5991, 0.1403, 0.5505], ["Sc", 0.2593, 0.0975, 0.053], ["O", 0.6411, 0.7843, 0.1017], ["O", 0.2785, 0.2749, 0.238], ["O", 0.2903, 0.7572, 0.4791], ["N", 0.3955, 0.0258, 0.1721], ["O", 0.3572, 0.8291, 0.707], ["Sc", 0.8799, 0.482, 0.2092], ["Sc", 0.0702, 0.9577, 0.3299], ["O", 0.2703, 0.1015, 0.7095], ["Sc", 0.1128, 0.0624, 0.7955], ["O", 0.4561, 0.1194, 0.4017], ["N", 0.4948, 0.2825, 0.7534], ["Sc", 0.5467, 0.1443, 0.2559], ["Sc", 0.1214, 0.6882, 0.4023], ["O", 0.6243, 0.353, 0.5238], ["O", 0.6665, 0.0674, 0.1413], ["O", 0.5744, 0.3185, 0.0036], ["O", 0.1442, 0.0778, 0.2169], ["O", 0.2457, 0.6904, 0.0735], ["Sc", 0.7459, 0.2122, 0.0646], ["O", 0.198, 0.3396, 0.6961], ["Sc", 0.7092, 0.8469, 0.5608], ["Sc", 0.2074, 0.1996, 0.5752], ["O", 0.5646, 0.7527, 0.6289], ["O", 0.6189, 0.9769, 0.6705], ["N", 0.8865, 0.3781, 0.3717], ["N", 0.106, 0.898, 0.7146], ["Sc", 0.2061, 0.4922, 0.7849], ["Sc", 0.1996, 0.4567, 0.5163], ["O", 0.5416, 0.3222, 0.2657], ["O", 0.8616, 0.6149, 0.0766], ["O", 0.0414, 0.14, 0.6417], ["Sc", 0.3786, 0.6409, 0.3325], ["Sc", 0.8024, 0.035, 0.3035], ["O", 0.6989, 0.1732, 0.3578], ["O", 0.8846, 0.852, 0.979], ["O", 0.0571, 0.8531, 0.4805], ["Sc", 0.3034, 0.1041, 0.3149], ["Sc", 0.5476, 0.1752, 0.8904], ["O", 0.31, 0.5479, 0.6531], ["Sc", 0.7467, 0.7118, 0.9708], ["Sc", 0.2939, 0.8563, 0.1516], ["O", 0.0648, 0.5895, 0.5463], ["N", 0.4311, 0.527, 0.1899], ["O", 0.9303, 0.9124, 0.2177], ["Sc", 0.5957, 0.4476, 0.1384], ["O", 0.9499, 0.0827, 0.4079], ["N", 0.1636, 0.9383, 0.0129], ["Sc", 0.4766, 0.6783, 0.0815], ["O", 0.759, 0.3589, 0.1523], ["O", 0.9632, 0.0821, 0.8956], ["O", 0.4327, 0.7758, 0.2263], ["O", 0.7333, 0.1859, 0.8898], ["O", 0.8976, 0.4107, 0.6153], ["La", 0.7532, 0.737, 0.2874], ["Sc", 0.5024, 0.4396, 0.8814], ["Sc", 0.9785, 0.9884, 0.5712], ["Sc", 0.6875, 0.6417, 0.7071], ["O", 0.16, 0.8125, 0.2647], ["N", 0.2263, 0.5346, 0.3519], ["O", 0.4627, 0.5609, 0.4677], ["Sc", 0.983, 0.9926, 0.05], ["N", 0.0258, 0.4107, 0.0979], ["O", 0.8218, 0.6015, 0.8293], ["O", 0.7948, 0.1816, 0.6248], ["O", 0.5737, 0.5101, 0.7276], ["O", 0.5921, 0.5689, 0.9923], ["Sc", 0.703, 0.3584, 0.3614], ["La", 0.2324, 0.7899, 0.8755], ["La", 0.032, 0.7331, 0.1138], ["Sc", 0.9311, 0.2608, 0.5318], ["N", 0.7182, 0.9103, 0.3948], ["O", 0.4249, 0.8236, 0.9776], ["O", 0.1039, 0.3045, 0.4691], ["O", 0.2092, 0.0428, 0.4598], ["N", 0.7971, 0.67, 0.5596], ["O", 0.7025, 0.5346, 0.2784], ["Sc", 0.4774, 0.4176, 0.5987], ["La", 0.0529, 0.269, 0.2698], ["N", 0.3242, 0.4326, 0.9043], ["O", 0.9159, 0.1586, 0.1125], ["La", 0.7844, 0.9928, 0.8253], ["Sc", 0.3835, 0.3889, 0.3252], ["Sc", 0.9001, 0.5327, 0.4853], ["Sc", 0.3115, 0.2523, 0.8193], ["O", 0.9559, 0.6376, 0.3093], ["Sc", 0.9469, 0.5192, 0.9364], ["O", 0.3849, 0.141, 0.9413], ["O", 0.9185, 0.3605, 0.8688]]}, "structure_after_r2scan": {"lattice_angstrom": [[11.394, -0.09, 0.029], [-0.09, 11.275, 0.033], [0.029, 0.033, 11.225]], "sites_fractional": [["La", 0.9723, 0.7183, 0.6951], ["La", 0.7548, 0.349, 0.7447], ["O", 0.3425, 0.3387, 0.5006], ["Sc", 0.5248, 0.8677, 0.7839], ["O", 0.8568, 0.902, 0.6531], ["O", 0.1636, 0.205, 0.9343], ["N", 0.0873, 0.6141, 0.8665], ["Sc", 0.001, 0.2558, 0.9759], ["O", 0.6793, 0.786, 0.8259], ["Sc", 0.5416, 0.9337, 0.0762], ["La", 0.2395, 0.478, 0.0943], ["O", 0.5831, 0.9929, 0.9115], ["Sc", 0.2367, 0.9068, 0.5822], ["Sc", 0.4045, 0.689, 0.5905], ["La", 0.5931, 0.1427, 0.5557], ["Sc", 0.2577, 0.0978, 0.052], ["O", 0.6429, 0.781, 0.1018], ["O", 0.2773, 0.277, 0.2412], ["O", 0.2926, 0.7615, 0.4736], ["N", 0.3936, 0.0258, 0.1716], ["O", 0.359, 0.8343, 0.7027], ["Sc", 0.8812, 0.4792, 0.2083], ["Sc", 0.0668, 0.9571, 0.3281], ["O", 0.2692, 0.1045, 0.7088], ["Sc", 0.1141, 0.0603, 0.7976], ["O", 0.4509, 0.119, 0.404], ["N", 0.4952, 0.2817, 0.7541], ["Sc", 0.5446, 0.1438, 0.2589], ["Sc", 0.1234, 0.6897, 0.4013], ["O", 0.6221, 0.355, 0.5241], ["O", 0.6635, 0.0648, 0.1448], ["O", 0.5741, 0.3159, 0.0058], ["O", 0.1427, 0.0772, 0.2137], ["O", 0.2434, 0.6911, 0.0733], ["Sc", 0.7449, 0.2101, 0.0666], ["O", 0.1974, 0.3413, 0.6973], ["Sc", 0.71, 0.8478, 0.5625], ["Sc", 0.2053, 0.2028, 0.5751], ["O", 0.5649, 0.7508, 0.6331], ["O", 0.6188, 0.9771, 0.6726], ["N", 0.8865, 0.3756, 0.3722], ["N", 0.109, 0.8975, 0.7125], ["Sc", 0.2065, 0.4931, 0.7858], ["Sc", 0.1992, 0.4597, 0.5162], ["O", 0.5402, 0.3221, 0.2681], ["O", 0.8632, 0.6124, 0.0752], ["O", 0.0412, 0.1398, 0.6436], ["Sc", 0.3801, 0.6446, 0.33], ["Sc", 0.8004, 0.0354, 0.3041], ["O", 0.695, 0.1706, 0.3602], ["O", 0.886, 0.849, 0.9784], ["O", 0.0586, 0.851, 0.4799], ["Sc", 0.3009, 0.1053, 0.3139], ["Sc", 0.5461, 0.1733, 0.8927], ["O", 0.3081, 0.5544, 0.6543], ["Sc", 0.7509, 0.712, 0.9706], ["Sc", 0.2919, 0.8551, 0.1498], ["O", 0.065, 0.5896, 0.5451], ["N", 0.4333, 0.528, 0.1902], ["O", 0.9293, 0.9106, 0.2178], ["Sc", 0.5972, 0.4467, 0.1393], ["O", 0.949, 0.0825, 0.4072], ["N", 0.1628, 0.9388, 0.0067], ["Sc", 0.4808, 0.677, 0.0762], ["O", 0.7577, 0.3567, 0.1544], ["O", 0.9641, 0.0818, 0.8962], ["O", 0.4341, 0.7798, 0.2178], ["O", 0.7323, 0.1868, 0.8916], ["O", 0.896, 0.4117, 0.6149], ["La", 0.7573, 0.7344, 0.2891], ["Sc", 0.5039, 0.4377, 0.8826], ["Sc", 0.9829, 0.9881, 0.5706], ["Sc", 0.6879, 0.6417, 0.7076], ["O", 0.1584, 0.815, 0.2624], ["N", 0.2281, 0.5379, 0.351], ["O", 0.4612, 0.5632, 0.4662], ["Sc", 0.9835, 0.9911, 0.0497], ["N", 0.025, 0.4093, 0.0983], ["O", 0.8211, 0.5984, 0.8282], ["O", 0.7916, 0.1829, 0.6271], ["O", 0.5753, 0.5086, 0.7289], ["O", 0.5948, 0.566, 0.9918], ["Sc", 0.7037, 0.356, 0.3619], ["La", 0.234, 0.7889, 0.8714], ["La", 0.0323, 0.7305, 0.1113], ["Sc", 0.9294, 0.2605, 0.5346], ["N", 0.7195, 0.9066, 0.3944], ["O", 0.4308, 0.8172, 0.966], ["O", 0.1021, 0.3081, 0.4711], ["O", 0.2037, 0.0461, 0.459], ["N", 0.7968, 0.671, 0.5581], ["O", 0.7054, 0.5317, 0.2789], ["Sc", 0.4788, 0.4204, 0.5991], ["La", 0.0524, 0.2663, 0.2719], ["N", 0.3268, 0.4368, 0.9046], ["O", 0.9125, 0.1558, 0.1137], ["La", 0.7836, 0.9958, 0.8236], ["Sc", 0.3857, 0.3911, 0.3278], ["Sc", 0.9004, 0.5332, 0.484], ["Sc", 0.3119, 0.2526, 0.8188], ["O", 0.9576, 0.6342, 0.3089], ["Sc", 0.9466, 0.5183, 0.9339], ["O", 0.3831, 0.1416, 0.9398], ["O", 0.9199, 0.3593, 0.8687]]}, "run_times": ["r²SCAN and HSE06 on the channel's crystal in our DFT code (4 atoms): 11 s on 16 vCPUs (Intel Xeon).", "melt, quench and vibrations of the glass with PET-MAD, 6 runs (104 atoms): 1,725 to 2,470 s each on 4 vCPUs (AMD EPYC).", "r²SCAN relaxation of the glass in our DFT code, 6 runs (104 atoms): 177 to 760 s each on 16 vCPUs (Intel Xeon).", "levels of the glass in our DFT code, once with HSE06 and twice with dielectric-dependent PBE0, 6 runs (104 atoms): 423 to 612 s each on 16 vCPUs (Intel Xeon).", "melt and quench of the insulator on the channel with PET-MAD, 10 runs (285 atoms): 744 to 4,733 s each on 16 vCPUs (AMD EPYC, Intel Xeon).", "r²SCAN relaxation of the stack in our DFT code, 10 runs (375 atoms): 665 to 1,162 s each on 16 vCPUs (Intel Xeon)."]}